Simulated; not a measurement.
{"formula": "BaSr2CaSb2O", "space_group": "I4mm", "property": "refractive index and optical absorption", "method": {"name": "r²SCAN+rVV10 by independent particles, moved to HSE06's gap, without excitons, local fields, phonons or spin–orbit coupling", "program": "dft", "known_error": "In our tests on 54 crystals with direct gaps over 1.2 eV, it missed the refractive index measured below the gap by 3% on average, while Abbe numbers were about a quarter too high, and absorption near the edge was often only half the measured."}, "notes": ["If p, d or f levels of Sb form a band edge, spin–orbit coupling mixes them, which can shrink the spread between polarisations.", "The onsets share the error of HSE06's gap. In our tests on 150 semiconductors to which it gave 1 to 4 eV, HSE06 missed the measured gap by 0.3 eV on average, and was up to about 1 eV too narrow in ionic ones.", "Coordinates of k are in the reciprocal axes of the conventional cell.", "The remaining notes are on the crystal's structure and ground state.", "The gap in r²SCAN+rVV10 is typically 20 to 30% too narrow, by our tests.", "With spin–orbit coupling a gap in r²SCAN+rVV10 is usually too narrow, so it needn't be nearer the real one than the gap without."], "caution": "Some of these results are doubtful; see the notes after them.", "values": {"refractive_index_at_long_wavelengths": 2.75, "electronic_permittivity": 7.54, "refractive_index_at_589_nm": 3.2, "refractive_index_at_589_nm_by_polarisation": {"across c": 3.2, "along c": 3.19}, "birefringence_at_long_wavelengths": 0.052, "birefringence_at_589_nm": 0.016, "abbe_number": null, "onset_of_direct_absorption_at_1_per_μm_eV": 1.5, "onset_above_band_gap_eV": 0.02, "onset_of_direct_absorption_at_10_per_μm_eV": 2.47, "direct_absorption_at_589_nm_per_μm": 5.0, "efficiency_of_an_ideal_solar_cell_0.5_μm_thick_by_direct_absorption_percent": 31.0}, "structure": {"cell": {"a": 4.958, "c": 17.539}, "sites": [["Ba", "2a", 0, 0, 0], ["Sr", "4b", 0, 0.5, 0.182], ["Ca", "2a", 0, 0, 0.336], ["Sb", "2a", 0, 0, 0.5421], ["Sb", "2a", 0, 0, 0.8123], ["O", "2a", 0, 0, 0.2039]], "relaxed_in": "r²SCAN+rVV10", "starting_structure": "a calculated one from the Open Quantum Materials Database"}, "ground_state": {"method": "r²SCAN+rVV10", "program": "dft", "energy_above_hull_meV_per_atom": 80, "magnetic_order": "none"}, "notes_on_the_results": {"notes": ["Every transition is moved up by 0.27 eV, which makes the least direct gap 1.48 eV, as in HSE06. That is also its band gap.", "The transition across r²SCAN+rVV10's least direct gap, at the zone-boundary point k = (0, 0, 1), is allowed: its Kane energy 2|p|²/m is 3.65 eV, as a mean over polarisations (5.5 across c and 0.00 along c). That is summed over the 2 transitions within about 0.03 eV of the lowest.", "Some polarisation reaches 1 per μm at 1.49 eV, and at 2.28 eV all of them do, a spread of 0.80 eV. By axis, it is first reached at 1.49 eV across c and 2.28 eV along c.", "Up to 8 eV, the mean ε₂, smoothed by 0.1 eV, has a peak of 13 at 3.3 eV.", "Light of 589 nm lies above the direct gap, so the index there is the real part of a complex one, which we haven't tested and which can change fast with the wavelength. The mean index rises by 0.3704 from 656 to 486 nm, for an Abbe number of 5.9, which doesn't count, since the crystal absorbs at or near those wavelengths.", "Sunlight (AM1.5G) offers 29.8 mA/cm² above the band gap of 1.48 eV, of which a film 500 nm thick on a mirror, with no reflection at its front, absorbs 28.6. With only the radiative loss of a perfect absorber with that gap, a film's efficiency would be 31.0%.", "Spin–orbit coupling, which is left out, narrows the least direct gap by 0.21 eV, and may move the onsets by as much. The absorption at 589 nm could then be much stronger."]}, "run_times": {"this_property": ["HSE06 single point (7 atoms, 64 k-points): 13 s on 16 vCPUs (AMD EPYC).", "r²SCAN+rVV10 single point with independent-particle optics (7 atoms, 72 k-points, 97 bands, k·p interpolation between the k-points): 46 s on 4 vCPUs (AMD EPYC).", "r²SCAN+rVV10 single point with independent-particle optics (7 atoms, 72 k-points, 1 k-point for the optics, 32 empty bands): 27 s on 4 vCPUs (AMD EPYC).", "Together these used 8.3 vCPU-minutes."]}}